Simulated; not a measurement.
{"formula": "Sr3Pt4Ga4", "space_group": "I-43m", "property": "plasma frequency and Fermi velocity", "method": {"name": "r²SCAN", "program": "The DFT code and BoltzTraP2 26.3.1", "known_error": "In our tests on 28 metals, its plasma frequencies missed the measured ones by 13% in the median and were mostly too high, most of all in the magnets Fe and FeSn, at 1.7 and 2.6 times the measured."}, "notes": ["BoltzTraP2 interpolated the bands from 560 irreducible k-points. The sums over the Fermi surface are at 300 K, without spin–orbit coupling. The plasma frequency is Drude's, unscreened. All electrons are taken to have one mean free path λ, which isn't calculated. Correlations that make electrons heavier are left out."], "values": {"plasma_frequency_eV": 2.37, "rms_fermi_velocity_1e5_m_per_s": 3.72, "resistivity_times_mean_free_path_1e-16_ohm_m2": 36.9}, "structure": {"cell": {"a": 7.839}, "sites": [["Sr", "6b", 0, 0.5, 0.5], ["Pt", "8c", 0.1357, 0.1357, 0.1357], ["Ga", "8c", 0.3139, 0.3139, 0.3139]], "relaxed_in": "r²SCAN", "starting_structure": "a calculated one from the Alexandria database"}, "ground_state": {"method": "r²SCAN", "program": "dft", "energy_above_hull_meV_per_atom": 22, "magnetic_order": "none"}, "notes_on_the_results": {"notes": ["On their own k-mesh, these sums have 0.34 states per eV and atom at the Fermi level."]}, "run_times": {"this_property": ["r²SCAN single point with band energies, 2 runs (11 atoms, 6×6×6 k-mesh): 24 s (bands at 20 k-points) and 36 s (bands at 47 k-points) on 4 vCPUs (Intel Xeon).", "r²SCAN single point with band energies, 7 runs (11 atoms, 6×6×6 k-mesh): from 18 s (bands at 220 k-points) to 2.2 min (bands at 320 k-points) on 16 vCPUs, summing to 6.3 min.", "BoltzTraP2, band interpolation and Boltzmann transport, 5 runs (11 atoms): from 2 s (4 bands, 20 irreducible k-points) to 7 s (5 bands, 560 irreducible k-points) on 4 vCPUs (AMD EPYC), summing to 19 s.", "Together these used 1.8 vCPU-hours."]}}